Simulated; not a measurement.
{"material": "amorphous SiO₂/largely crystalline HfO₂ with an oxide layer of 50% Ge and 50% Zr", "family": "dipole layers between amorphous silica and largely crystalline hafnia", "design": {"dopant": "Ge", "codopant": "Zr", "share": 50}, "added_cations_1e14_per_cm2": {"Ge": 3.63, "Zr": 3.63}, "method": "Learned potentials made this structure. NEP89 quenched the two films, and PET-MAD relaxed them, and then, with every mass set to 25 u, melted the middle of the stack at 5000 K, held it at 3200 K for 4.5 ps, cooled it to 1400 K in 9 ps and then to 100 K, and relaxed it. r²SCAN at 500 eV (PAW, Γ point, dipole correction) then relaxed it for up to 12 steps, towards 0.12 eV/Å. Atoms tagged 0 stayed where the potentials put them, and those tagged 2 moved as one body. The undoped stacks' and crystalline oxides' values were calculated beforehand in the DFT code, with the same PAW files. A threshold shift is the vacuum step of a blank, which is the same stack with a layer of HfO₂, less this stack's.", "check_against_measurements": "This method missed its check: for six elements, differences between mean shifts were 0.32 V off, where 0.25 was allowed and predicting no change gives 0.44. That supports a large change's direction, and not its size. The other quantities are unchecked. No measured shift was compared for Ge. No measured shift was compared for Zr.", "limits": "There is no silicon channel, gate metal or fixed charge, and the layer was put at the interface by hand. The potentials have no explicit long-range electrostatics. PET-MAD's energies favour large dipoles more than r²SCAN's do, so it probably exaggerates differences between layers. The slab's free faces can set its gap. The melt's height is fixed by an assumed volume for each oxide, which the added thickness mostly repeats.", "note": "This is one small glass. Its step scatters from glass to glass by 0.6 to 1.2 V, depending on the layer, so only the mean of many is a prediction. A state's shares are as the DFT code divides it among the atoms, and another division would give other shares.", "zero_of_the_shifts": "The blank only adds HfO₂ to HfO₂, which should shift nothing, yet its vacuum step lies 0.26 ± 0.05 V from that of the stack with no layer, for an unknown cause. So the zero of these shifts is unsure by about that much, and those from the blank were mostly more negative than the measured ones. This layer's mean shift is negative from the blank and positive from the stack with no layer, so the calculation doesn't show which way it moves a threshold.", "threshold_shift_of_all_cells_V": {"mean": -0.046, "standard_error": 0.062, "cells": 127, "mean_from_the_stack_with_no_layer": 0.218}, "r2SCAN": {"vacuum_step_hafnia_less_silica_eV": -1.773, "slab_gap_eV": 4.077, "highest_filled_state_shares": {"O": 0.95, "Si": 0.0, "Hf": 0.05, "Ge": 0.0, "Zr": 0.01}, "lowest_empty_state_shares": {"O": 0.41, "Si": 0.0, "Hf": 0.5, "Ge": 0.01, "Zr": 0.08}, "threshold_shift_V": -0.613, "largest_force_left_eV_per_angstrom": 0.092, "dopants": {"Ge": {"effective_coordination_number": 4.2, "oxygen_bond_angstrom": 1.766, "share_of_its_oxygens_on_Si": 0.41, "share_of_its_oxygens_on_Hf": 0.35}, "Zr": {"effective_coordination_number": 4.68, "oxygen_bond_angstrom": 2.03, "share_of_its_oxygens_on_Si": 0.32, "share_of_its_oxygens_on_Hf": 0.58}}, "Si_O_Si_bridges": 40, "oxygens_on_one_Si": 16, "O_O_bonds": 0}, "structure_from_the_learned_potentials": {"cell_angstrom": [10.5, 10.5, 29.0], "elements": "O Si Si Si O O O Si O O O Si Si O Si O Si Si Si O Si O O Si O O O Si Si O O O O O Si O O Si O O Si O O O O Si O O Si O O O O Si O Si O O O Si Si O O Si O O O O O O O O Hf O O Hf O O O O Hf O O Hf Hf O Hf O O O Hf O Hf O O O O O Hf O Hf O O O Hf O O Hf O O Hf Hf O O Hf O O O O Hf Hf O O O O Hf O Hf O O Hf O O O Hf O O O Hf O Hf O O Hf O Ge O O O O O Zr O O O Ge Ge O O O O O Zr O Zr Ge O Zr", "tags": "111000111110010001101110010110011100010110000011001010110000011100100001212122111212211222111112212121112212111121222211221111222212112222221121111111111111111111111111", "positions_angstrom": [[3.53, 5.598, 11.953], [3.552, 4.126, 11.298], [6.348, 7.468, 9.1], [1.159, 3.825, 5.878], [6.919, 7.622, 5.893], [6.469, 1.469, 6.115], [10.032, 3.918, 9.691], [7.633, 5.224, 14.276], [1.768, 0.488, 13.024], [7.927, 9.745, 10.664], [0.549, 5.474, 16.416], [8.874, 3.632, 6.203], [10.361, 4.846, 8.378], [4.624, 3.195, 12.076], [3.841, 4.795, 5.682], [1.033, 4.197, 7.464], [7.846, 0.888, 6.792], [7.362, 0.617, 9.936], [4.59, 9.895, 9.881], [4.77, 3.497, 5.282], [7.873, 8.248, 11.36], [10.096, 1.19, 9.935], [2.208, 8.447, 12.544], [8.081, 8.376, 6.777], [1.217, 0.791, 8.114], [7.161, 6.614, 14.968], [1.856, 8.238, 7.295], [9.85, 6.71, 12.966], [0.5, 10.498, 9.322], [8.982, 2.022, 6.496], [10.392, 9.069, 8.747], [9.288, 2.135, 16.216], [5.24, 8.415, 9.802], [4.478, 8.28, 16.949], [2.26, 1.358, 7.012], [3.602, 4.779, 7.281], [3.718, 9.927, 8.505], [9.464, 2.571, 10.494], [2.317, 4.683, 5.089], [7.894, 2.061, 10.549], [5.22, 3.337, 13.564], [7.567, 8.204, 8.337], [1.594, 2.268, 5.863], [10.159, 4.002, 5.252], [4.715, 6.122, 5.36], [6.066, 3.047, 6.166], [6.405, 4.446, 13.595], [5.741, 0.535, 9.948], [0.318, 7.854, 7.771], [0.245, 6.421, 8.544], [1.35, 10.004, 10.582], [8.157, 9.908, 6.236], [4.694, 7.442, 13.9], [4.162, 3.597, 8.223], [8.707, 5.562, 13.112], [3.415, 7.093, 16.72], [7.372, 3.883, 5.641], [3.384, 2.216, 7.824], [7.768, 0.681, 8.378], [3.17, 9.232, 7.129], [5.41, 7.195, 6.37], [3.992, 4.044, 9.744], [7.218, 7.033, 10.425], [2.274, 9.927, 11.885], [5.585, 6.609, 7.885], [2.811, 0.039, 6.235], [3.766, 10.125, 11.257], [9.612, 7.793, 6.65], [8.996, 4.578, 7.526], [4.389, 8.449, 6.438], [5.712, 3.369, 7.738], [1.297, 1.656, 15.803], [4.236, 0.011, 23.482], [6.46, 9.385, 15.193], [5.709, 0.012, 22.097], [2.621, 0.017, 19.719], [2.944, 8.768, 23.854], [8.229, 7.01, 21.903], [7.202, 7.02, 18.125], [1.022, 9.598, 15.577], [10.386, 0.417, 17.142], [8.232, 3.511, 21.904], [9.454, 8.873, 19.944], [4.237, 3.512, 23.485], [6.821, 5.264, 22.389], [6.961, 8.57, 20.273], [0.666, 5.369, 18.485], [5.704, 7.012, 22.095], [0.138, 1.761, 23.905], [0.137, 8.763, 23.908], [5.86, 1.832, 18.57], [9.512, 9.193, 16.915], [8.724, 3.612, 19.792], [9.763, 5.357, 20.095], [2.112, 5.271, 20.099], [2.983, 0.012, 21.896], [5.384, 8.76, 23.91], [1.74, 8.728, 20.327], [9.488, 3.511, 23.485], [4.287, 5.72, 16.859], [1.57, 5.266, 22.383], [9.378, 1.068, 18.808], [2.285, 3.755, 17.801], [2.427, 7.141, 15.416], [1.574, 1.763, 22.382], [0.453, 7.015, 22.092], [4.883, 6.609, 19.284], [6.824, 1.762, 22.39], [4.818, 3.757, 18.822], [10.147, 3.672, 18.259], [5.744, 8.473, 18.552], [8.635, 7.123, 19.704], [5.708, 3.512, 22.098], [7.198, 5.126, 20.084], [1.573, 8.764, 22.381], [0.458, 0.013, 22.091], [0.135, 5.263, 23.908], [5.382, 5.263, 23.911], [10.016, 6.966, 18.132], [2.999, 3.286, 19.715], [9.486, 7.012, 23.485], [8.235, 0.006, 21.904], [4.459, 1.771, 16.927], [10.12, 7.372, 14.408], [7.167, 1.849, 20.239], [8.205, 10.365, 19.812], [2.981, 3.514, 21.901], [9.491, 0.009, 23.484], [8.195, 5.264, 23.858], [8.198, 1.764, 23.86], [0.254, 7.746, 16.242], [2.941, 5.268, 23.854], [6.481, 10.365, 18.538], [1.704, 1.852, 20.279], [6.822, 8.762, 22.388], [2.977, 7.021, 21.899], [0.456, 3.514, 22.092], [2.945, 1.765, 23.853], [4.234, 7.014, 23.483], [5.385, 1.762, 23.911], [3.067, 7.271, 19.848], [4.14, 1.474, 19.608], [8.195, 8.761, 23.861], [6.11, 5.29, 18.267], [5.86, 1.936, 14.059], [0.717, 4.033, 12.454], [9.369, 7.761, 11.819], [9.867, 3.014, 12.009], [8.482, 4.29, 15.371], [0.912, 3.786, 14.143], [0.701, 5.864, 12.468], [5.458, 0.579, 15.419], [3.964, 3.755, 14.539], [1.55, 0.055, 18.13], [6.093, 4.087, 16.423], [7.685, 3.028, 16.419], [6.318, 7.969, 14.227], [6.978, 8.401, 12.682], [2.254, 7.073, 17.94], [4.102, 9.055, 19.568], [3.654, 0.055, 14.902], [7.49, 3.49, 18.199], [0.27, 3.529, 15.967], [6.888, 1.486, 16.684], [3.989, 3.678, 16.517], [1.962, 0.333, 14.789], [2.029, 3.539, 11.421], [2.939, 6.873, 13.366]]}, "structure_after_r2SCAN": {"cell_angstrom": [10.5, 10.5, 29.0], "elements": "O Si Si Si O O O Si O O O Si Si O Si O Si Si Si O Si O O Si O O O Si Si O O O O O Si O O Si O O Si O O O O Si O O Si O O O O Si O Si O O O Si Si O O Si O O O O O O O O Hf O O Hf O O O O Hf O O Hf Hf O Hf O O O Hf O Hf O O O O O Hf O Hf O O O Hf O O Hf O O Hf Hf O O Hf O O O O Hf Hf O O O O Hf O Hf O O Hf O O O Hf O O O Hf O Hf O O Hf O Ge O O O O O Zr O O O Ge Ge O O O O O Zr O Zr Ge O Zr", "tags": "111000111110010001101110010110011100010110000011001010110000011100100001212122111212211222111112212121112212111121222211221111222212112222221121111111111111111111111111", "positions_angstrom": [[3.555, 5.246, 12.086], [3.588, 3.862, 11.266], [6.357, 7.45, 9.092], [1.159, 3.825, 5.878], [6.919, 7.622, 5.893], [6.469, 1.469, 6.115], [10.027, 3.894, 9.687], [7.668, 4.836, 14.072], [1.794, 0.307, 12.992], [7.94, 9.694, 10.679], [0.669, 5.121, 16.263], [8.874, 3.632, 6.203], [10.361, 4.846, 8.378], [4.66, 2.824, 11.883], [3.841, 4.795, 5.682], [1.033, 4.197, 7.464], [7.846, 0.888, 6.792], [7.377, 0.574, 9.938], [4.606, 9.862, 9.866], [4.77, 3.497, 5.282], [7.918, 8.179, 11.345], [10.061, 1.148, 9.907], [2.213, 8.276, 12.362], [8.081, 8.376, 6.777], [1.217, 0.791, 8.114], [7.089, 6.171, 14.801], [1.856, 8.238, 7.295], [9.845, 6.496, 12.857], [0.5, 10.49, 9.303], [8.982, 2.022, 6.496], [10.392, 9.069, 8.747], [9.427, 1.761, 16.032], [5.24, 8.379, 9.793], [4.564, 7.828, 16.787], [2.26, 1.358, 7.012], [3.602, 4.779, 7.281], [3.718, 9.927, 8.505], [9.447, 2.532, 10.468], [2.317, 4.683, 5.089], [7.881, 2.026, 10.555], [5.357, 2.808, 13.337], [7.567, 8.204, 8.337], [1.594, 2.268, 5.863], [10.159, 4.002, 5.252], [4.715, 6.122, 5.36], [6.066, 3.047, 6.166], [6.514, 3.953, 13.388], [5.76, 0.488, 9.938], [0.318, 7.854, 7.771], [0.245, 6.421, 8.544], [1.39, 10.003, 10.527], [8.157, 9.908, 6.236], [4.738, 7.253, 13.712], [4.162, 3.597, 8.223], [8.691, 5.352, 12.925], [3.501, 6.654, 16.545], [7.372, 3.883, 5.641], [3.384, 2.216, 7.824], [7.768, 0.681, 8.378], [3.17, 9.232, 7.129], [5.41, 7.195, 6.37], [4.021, 4.06, 9.731], [7.216, 6.991, 10.413], [2.3, 9.801, 11.816], [5.585, 6.609, 7.885], [2.811, 0.039, 6.235], [3.8, 10.052, 11.252], [9.612, 7.793, 6.65], [8.996, 4.578, 7.526], [4.389, 8.449, 6.438], [5.712, 3.369, 7.738], [1.484, 1.365, 15.736], [4.425, -0.447, 23.281], [6.516, 8.929, 15.294], [5.897, -0.446, 21.896], [2.826, -0.434, 19.526], [3.132, 8.31, 23.654], [8.417, 6.552, 21.702], [7.377, 6.568, 17.906], [1.062, 9.303, 15.436], [10.536, 0.107, 17.041], [8.42, 3.053, 21.703], [9.62, 8.425, 19.804], [4.425, 3.053, 23.284], [7.009, 4.806, 22.188], [7.124, 8.119, 20.05], [0.828, 4.97, 18.324], [5.892, 6.554, 21.894], [0.326, 1.303, 23.704], [0.325, 8.304, 23.707], [6.039, 1.381, 18.366], [9.627, 8.896, 16.9], [8.919, 3.1, 19.569], [9.917, 4.89, 19.893], [2.276, 4.828, 19.937], [3.171, -0.446, 21.696], [5.573, 8.302, 23.71], [1.946, 8.279, 20.128], [9.677, 3.053, 23.285], [4.355, 5.275, 16.572], [1.758, 4.808, 22.182], [9.553, 0.778, 18.752], [2.44, 3.353, 17.656], [2.471, 6.842, 15.278], [1.762, 1.305, 22.181], [0.641, 6.556, 21.892], [5.067, 6.164, 19.048], [7.012, 1.303, 22.19], [4.974, 3.316, 18.608], [10.321, 3.266, 18.021], [5.933, 8.046, 18.278], [8.782, 6.673, 19.528], [5.897, 3.054, 21.897], [7.365, 4.659, 19.883], [1.761, 8.306, 22.18], [0.646, -0.445, 21.891], [0.323, 4.805, 23.707], [5.57, 4.805, 23.71], [10.168, 6.584, 17.986], [3.173, 2.846, 19.527], [9.675, 6.554, 23.284], [8.423, -0.453, 21.704], [4.613, 1.305, 16.756], [10.1, 7.08, 14.339], [7.312, 1.399, 20.048], [8.392, 9.914, 19.614], [3.169, 3.056, 21.7], [9.68, -0.449, 23.283], [8.383, 4.806, 23.658], [8.386, 1.306, 23.659], [0.325, 7.429, 16.14], [3.129, 4.81, 23.653], [6.684, 9.933, 18.322], [1.897, 1.4, 20.087], [7.01, 8.304, 22.187], [3.165, 6.563, 21.698], [0.644, 3.056, 21.892], [3.133, 1.306, 23.653], [4.422, 6.556, 23.282], [5.573, 1.303, 23.71], [3.281, 6.83, 19.666], [4.325, 1.034, 19.406], [8.383, 8.303, 23.66], [6.293, 4.839, 18.087], [6.034, 1.383, 13.697], [0.8, 3.85, 12.363], [9.406, 7.62, 11.761], [9.894, 2.896, 11.986], [8.58, 3.916, 15.132], [1.12, 3.543, 14.016], [0.713, 5.671, 12.369], [5.57, 0.184, 15.204], [4.146, 3.08, 14.403], [1.712, -0.363, 17.962], [6.229, 3.664, 16.238], [7.817, 2.628, 16.195], [6.369, 7.637, 14.155], [7.09, 8.307, 12.721], [2.397, 6.602, 17.803], [4.31, 8.609, 19.355], [3.742, -0.37, 14.746], [7.668, 3.042, 17.991], [0.384, 3.193, 15.795], [7.028, 1.077, 16.428], [4.113, 3.225, 16.357], [2.072, 0.03, 14.709], [2.056, 3.297, 11.29], [2.956, 6.722, 13.246]]}, "run_times": ["melt and quench of 2 cells with the learned potential PET-MAD, 64 runs (168 atoms): 2,109 to 6,136 s each on 4 vCPUs (AMD EPYC, Intel Xeon).", "r²SCAN relaxation, 128 runs (168 atoms): 109 to 1,569 s each on 16 vCPUs (AMD EPYC, Intel Xeon).", "HSE06 single point, 4 runs (168 atoms): 424 to 1,477 s each on 16 vCPUs (AMD EPYC, Intel Xeon)."]}